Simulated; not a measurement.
{"formula": "Y4Zr3O12", "space_group": "P-1", "property": "dielectric response", "method": {"name": "r²SCAN perturbation theory, at 0 K", "program": "dft", "known_error": "In our tests against measurements, in r²SCAN, electronic permittivities under 5, in transition metals' compounds, were typically 10% off (4 crystals), and static ones under 20 were 4% off (85, mostly measured at room temperature)."}, "notes": ["The indices and the reflectance, at normal incidence, hold well below the gap and above the vibrations, and the polarisability is by Clausius and Mossotti's relation. A single permittivity is a mean over directions, and the single index and the reflectance follow from the mean electronic permittivity. The principal indices are listed lowest first, and the birefringence is their spread.", "Tensors have x along a and y in the plane of a and b, and a Born tensor is that of the atom at its site's listed position, with a row for each direction of the field. An element's sites are numbered in the structure's order.", "The listed frequencies are harmonic, at Γ and transverse, with each degenerate set given once. Stability away from Γ wasn't calculated.", "The remaining notes are on the crystal's structure and ground state.", "The gap in r²SCAN is typically 20 to 30% too narrow, by our tests."], "structure": {"cell": {"a": 6.318, "b": 6.37, "c": 6.552, "alpha": 99.88, "beta": 98.48, "gamma": 99.61}, "sites": [["Y", "2i", 0.3027, 0.1345, 0.6097], ["Y", "2i", 0.3871, 0.6996, 0.8659], ["Zr", "1a", 0, 0, 0], ["Zr", "2i", 0.1518, 0.6025, 0.3301], ["O", "2i", 0.0224, 0.6787, 0.8824], ["O", "2i", 0.0787, 0.9126, 0.3046], ["O", "2i", 0.1716, 0.4303, 0.5747], ["O", "2i", 0.3138, 0.0662, 0.9406], ["O", "2i", 0.4113, 0.8115, 0.5656], ["O", "2i", 0.4137, 0.5837, 0.1795]], "relaxed_in": "r²SCAN", "starting_structure": "a calculated one from the Materials Project"}, "values": {"static_permittivity": 18.9, "electronic_permittivity": 4.21, "ionic_permittivity": 14.7, "refractive_index": 2.05, "principal_refractive_indices": [2.021, 2.054, 2.077], "birefringence": 0.056, "reflectance_below_the_gap": 0.119, "electronic_polarisability_Å3_per_formula_unit": 31.1, "static_permittivity_tensor": [[17.5, 1.5, -0.7], [1.5, 19.9, -1.3], [-0.7, -1.3, 19.3]], "electronic_permittivity_tensor": [[4.19, 0.04, -0.08], [0.04, 4.28, -0.02], [-0.08, -0.02, 4.14]], "born_charges_e": [{"site": "Y1", "mean": 3.79, "tensor": [[3.87, 0.02, -0.22], [-0.22, 4.02, 0.18], [-0.07, 0.15, 3.47]]}, {"site": "Y2", "mean": 3.83, "tensor": [[3.8, -0.1, 0.29], [-0.1, 3.57, -0.08], [0.29, -0.09, 4.13]]}, {"site": "Zr1", "mean": 5.52, "tensor": [[5.57, -0.36, -0.51], [-0.41, 5.91, -0.66], [-0.99, 0.08, 5.08]]}, {"site": "Zr2", "mean": 5.03, "tensor": [[4.95, 0.61, -0.22], [0.84, 5.21, 0.26], [-0.13, -0.03, 4.92]]}, {"site": "O1", "mean": -2.65, "tensor": [[-2.2, -0.04, -0.11], [0.02, -3.38, -1.07], [-0.05, -1.22, -2.36]]}, {"site": "O2", "mean": -2.55, "tensor": [[-1.96, 0.38, -0.34], [0.4, -2.91, 0.42], [-0.26, 0.47, -2.77]]}, {"site": "O3", "mean": -2.53, "tensor": [[-2.47, 0.05, 0.01], [0.13, -2.75, 0.55], [0.14, 0.63, -2.37]]}, {"site": "O4", "mean": -2.59, "tensor": [[-3.26, -0.52, 0.11], [-0.48, -2.18, 0.09], [0.1, -0.02, -2.32]]}, {"site": "O5", "mean": -2.53, "tensor": [[-2.36, -0.26, 0.12], [-0.34, -2.5, -0.15], [-0.01, 0, -2.74]]}, {"site": "O6", "mean": -2.56, "tensor": [[-3.17, 0.05, 0.61], [-0.05, -2.03, 0.13], [0.49, 0.07, -2.49]]}], "infrared_active_frequencies_cm-1": [118, 139, 152, 161, 182, 211, 218, 223, 246, 278, 287, 294, 333, 340, 348, 354, 377, 388, 397, 418, 423, 488, 509, 527, 565, 574, 660], "permittivity_that_each_adds": [0.55, 1.29, 0.11, 0.17, 0.24, 0.84, 0.78, 0.48, 0.54, 1.61, 1.5, 0.21, 0.88, 1.69, 0.84, 0.42, 0.87, 0.28, 0.54, 0.0, 0.44, 0.06, 0.18, 0.02, 0.04, 0.06, 0.05], "other_optical_frequencies_cm-1": [123, 144, 156, 165, 190, 202, 215, 246, 260, 289, 297, 316, 328, 347, 369, 389, 404, 422, 437, 469, 483, 496, 526, 559, 619, 672, 718], "highest_polar_longitudinal_frequency_cm-1": 715}, "ground_state": {"method": "r²SCAN", "program": "dft", "energy_above_hull_meV_per_atom": 0, "magnetic_order": "none"}, "notes_on_the_results": {"notes": ["Of the 14.7 that the ions add to the mean permittivity, 1.69 comes from the vibration at 340 cm⁻¹ (kinetic energy 80% O and 15% Y), 1.61 from that at 278 cm⁻¹ (48% O, 28% Zr and 24% Y) and 1.50 from that at 287 cm⁻¹ (40% Zr, 33% O and 27% Y). The lowest vibration that adds 0.1 or more is at 118 cm⁻¹ (46% O, 36% Zr and 18% Y), and adds 0.55. The polar vibrations' mean frequency, weighted by what each adds and taken over inverse squares, is 234 cm⁻¹.", "The lowest optical vibration's kinetic energy is 46% O, 36% Zr and 18% Y, and the highest one's 99% O.", "The structure's symmetry forbids piezoelectricity."]}, "run_times": {"this_property": ["r²SCAN DFPT Γ-point phonons, permittivity and Born charges with their ground state (19 atoms, 48 k-points, 4×4×4 k-mesh for the field's response in a reduced basis): 25 min on 16 vCPUs (AMD EPYC)."]}}